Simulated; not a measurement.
{"formula": "Li2HgSnSe4", "space_group": "I-42m", "property": "Bader charges", "method": {"name": "r²SCAN+rVV10, with Bader's analysis of the density", "program": "our DFT code", "known_error": "In our tests on over 100 crystals, our DFT code's and VASP's mean charges of an element differed by 0.01 e in the median, and by about 0.3 e at most, in perchlorates, where our DFT code's match a calculation with all the electrons."}, "notes": ["A Bader charge is not an oxidation state: in a salt it's usually smaller, and in an alloy it also counts how the atoms share the space.", "Our own script averages the atoms' charges, and gives any maximum of the density on a bond between two like atoms of a non-metal or metalloid to those atoms.", "The values leave out spin–orbit coupling.", "The remaining notes are on the crystal's structure and ground state.", "The gap in r²SCAN+rVV10 is typically 20 to 30% too narrow, by our tests.", "With spin–orbit coupling a gap in r²SCAN+rVV10 is usually too narrow, so it needn't be nearer the real one than the gap without."], "structure": {"cell": {"a": 5.92, "c": 11.741}, "sites": [["Li", "4d", 0, 0.5, 0.25], ["Hg", "2a", 0, 0, 0], ["Sn", "2b", 0, 0, 0.5], ["Se", "8i", 0.2397, 0.2397, 0.3675]], "relaxed_in": "r²SCAN+rVV10", "starting_structure": "a calculated one, made by putting other elements into a structure from the Materials Project or the Crystallography Open Database and relaxing it with the learned potential PET-OMat"}, "values": {"mean_charges_e": {"Li": 0.88, "Hg": 0.44, "Sn": 1.32, "Se": -0.88}, "mean_basin_volumes_Å3": {"Li": 3.7, "Hg": 27.1, "Sn": 21.2, "Se": 37.5}}, "ground_state": {"method": "r²SCAN+rVV10", "program": "our DFT code", "energy_above_hull_meV_per_atom": 0, "magnetic_order": "none"}, "run_times": {"this_property": ["Our DFT code, r²SCAN+rVV10 single point with Bader charges (8 atoms, 200 k-points): 31 s on 4 vCPUs (Intel Xeon)."]}}